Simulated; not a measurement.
{"step": "CCHCHCHCC* + O* → CCCHCHCC* + OH*", "face": "Mo(111)", "about": "Part of a network of reactions for the thermal atomic layer deposition of Mo on itself. The slab was cut from the crystal at rev-vdW-DF2's lattice (a = 3.149 Å), and is 9.7 Å thick, with its lowest 50% of atoms held. In rev-vdW-DF2 its surface energy is 8% above that of the lowest face that was tried, (110). In rev-vdW-DF2's tests of this slab with Cl, CO and an adatom, a finer k-mesh than the energies' moved an energy of adsorption by up to 0.03 eV (1.5%), a wider cell (where the site was the same) by 0.010 eV (0.6%), and more held layers by 0.06 eV (3.7%), where the percentages are of those energies' mean size.", "method": "Plane-wave PAW DFT in our DFT code. rev-vdW-DF2 made the structures and vibrations, from starts that learned potentials proposed, and r²SCAN+rVV10, optB88-vdW and RPBE are single points on those structures. optB88-vdW is close kin to rev-vdW-DF2, so their agreement shows little, and RPBE has no dispersion, so it binds large fragments too weakly. A star marks what is adsorbed. Each fragment is alone in its cell on a clean face, where a film that grows is crowded and rough. Energies are electronic, with no zero-point energy unless they say so. The slab is Mo84, with its lowest 42 atoms held, in a cell of 1.20 nm² by 27.5 Å, with a dipole correction. Its k-mesh is 2×2 shifted for structures and 3×3 shifted for energies, which are extrapolated from a Gaussian smearing of 0.2 eV. Each energy had a search for lower electronic states. rev-vdW-DF2's also tested for a magnet, and the other methods have spin only where it found one. Wavenumbers are with the slab held still, so by the reduced mass the stretch of a bond to one of its atoms is too low, by up to about half where that atom is much the lighter. Reactants and products are each at their lowest found, and apart, from runs that aren't among those timed here. Atoms count as bonded within 1.22 times the sum of their covalent radii plus 0.1 Å, and hollows of different stacking aren't told apart.", "search": "The learned potential PET-MAD began 18 scans and 40 guesses with the bonds half made, and refined the lowest, which it also tried at 24 other places. Another learned potential climbed from 32 copies of the lowest tops. DFT tried 1 of the lowest paths, and a lower one may exist. Moves between sites and conformers are taken to be faster than the step. One calculator jumped between all these structures, which is the likely cause of any warning on its trajectory's energy.", "known_errors": ["Against 15 barriers of small molecules on Ru, Rh, Ir and NiAl, derived from measurements (three are those of functionals that match molecular beams, one of them RPBE), the mean absolute error was 0.41 eV (46% of the mean size) in rev-vdW-DF2, 0.50 (55%) in r²SCAN+rVV10, 0.35 (39%) in optB88-vdW and 0.16 (18%) in RPBE. On average rev-vdW-DF2 put the 7 from the gas 0.56 eV (77%) too low, the 5 splittings on the surface 0.29 eV (31%) too low and the 3 recombinations 0.28 eV (22%) too high. In rev-vdW-DF2, 29 differences between them of over 0.2 eV (0.87 on average) were 58% off, and 86% had the right sign. So rev-vdW-DF2 missed our pass mark (0.2 eV and 25%, with differences under 50% off and 85% right in sign). RPBE met it. Trends between faces are barely tested. No measured case had a halogen, a precursor or a large ligand, or was on Mo or a silicide.", "A random 162 steps were searched again on PET-MAD alone, about three times as hard and from another seed. In rev-vdW-DF2 its top was over 0.1 eV lower (about 14% of a typical barrier) in 24, and that much higher in 11. Only 10 of the lower ones were converged saddles that lead to the products, and those were at most 0.5 eV lower.", "As a test of the program alone, VASP made r²SCAN+rVV10 single points on the same structures for 1099 steps of smaller fragments without spin. Its barriers differed from our DFT code's by a mean 0.004 eV (0.6% of their mean size), and by at most 0.03."], "outcome": "The top is a saddle that was converged on DFT's forces, with a negative curvature along its mode. DFT relaxations from its two sides gave the structures before and after it. Those could stop at 0.05 eV/Å, so either may be a shelf and no true minimum.", "top_above_the_reactants_eV": {"rev-vdW-DF2": 1.39, "r²SCAN+rVV10": 1.41, "optB88-vdW": 1.52, "RPBE": 1.37, "range": "0.15 eV, 11% of their mean size (0.13 eV without RPBE)"}, "reaction_energy_eV": {"rev-vdW-DF2": 0.12, "r²SCAN+rVV10": 0.04, "optB88-vdW": 0.2, "RPBE": 0.01, "range": "0.19 eV, of values near zero (0.16 eV without RPBE)", "signs": "too near zero to tell"}, "rates": {"about": "By transition-state theory, at kT/h over the highest in free energy of the top and the two sides, with no tunnelling, diffusion or count of equivalent paths. Where two fragments meet, a constant is per site, and is to be multiplied by both coverages. The adsorbate's atoms vibrate harmonically on a rigid slab, with imaginary modes and those under 50 cm⁻¹ raised to that, which understates the entropy of what is loosely bound.", "°C": [200, 300, 400], "forward": {"rev-vdW-DF2_zero_point_change_to_the_top_eV": -0.19, "rev-vdW-DF2_prefactor_over_the_top_at_300_°C_per_s": "8.8e+12", "log10_rate_constant_per_s": {"rev-vdW-DF2": [0.1, 2.4, 4.0], "r²SCAN+rVV10": [0.0, 2.3, 3.9], "optB88-vdW": [-1.3, 1.3, 3.1], "RPBE": [0.3, 2.6, 4.2], "range": [1.6, 1.3, 1.1], "range_without_RPBE": [1.4, 1.1, 0.9]}}, "backward": {"rev-vdW-DF2_zero_point_change_to_the_top_eV": -0.12, "rev-vdW-DF2_prefactor_over_the_top_at_300_°C_per_s": "2.5e+12", "log10_rate_constant_per_s": {"rev-vdW-DF2": [0.1, 2.2, 3.7], "r²SCAN+rVV10": [-0.9, 1.4, 3.0], "optB88-vdW": [-0.5, 1.8, 3.3], "RPBE": [-0.8, 1.5, 3.1], "range": [1.0, 0.8, 0.7], "range_without_RPBE": [1.0, 0.8, 0.7]}}}, "in_rev-vdW-DF2": {"apart": {"CCHCHCHCC*": "C to 4 Mo (×3); C to 1 Mo (×3)", "O*": "O to 4 Mo", "CCCHCHCC*": "C to 4 Mo (×4); C to 1 Mo (×2)", "OH*": "O to 2 Mo"}, "along_the_path": {"before": {"eV_against_the_top_on_the_structures_mesh": -0.51, "parting_C7–H8_Å": 1.14, "forming_H8–O10_Å": 2.42, "bonded": "C to 4 Mo (×3); C to 1 Mo (×2); C to 3 Mo; H to 1 Mo; O to 2 Mo"}, "top": {"eV_against_the_top_on_the_structures_mesh": 0.0, "parting_C7–H8_Å": 1.38, "forming_H8–O10_Å": 1.36, "bonded": "C to 4 Mo (×3); C to 1 Mo (×2); C to 3 Mo; O to 2 Mo"}, "after": {"eV_against_the_top_on_the_structures_mesh": -0.75, "parting_C7–H8_Å": 2.66, "forming_H8–O10_Å": 0.98, "bonded": "C to 4 Mo (×3); C to 1 Mo (×2); C to 3 Mo; O to 2 Mo"}}, "at_the_top": {"bonds_to_the_slab_Å": {"C1–Mo(s)": [2.14, 2.21, 2.22, 2.24], "C2–Mo(s)": [2.24, 2.32, 2.46, 2.54], "C3–Mo(s)": [2.37], "C5–Mo(s)": [2.28], "C7–Mo(s)": [2.3, 2.43, 2.46], "C9–Mo(s)": [2.12, 2.12, 2.15, 2.23], "O10–Mo(s)": [2.02, 2.09]}, "own_bonds_Å": {"C1–C2": 1.45, "C2–C3": 1.45, "C3–C5": 1.41, "C5–C7": 1.5, "C7–H8": 1.38, "C7–C9": 1.55}, "bader_charge_e": -3.78, "bader_charges_e": {"C1": -0.91, "C2": -0.53, "C3": -0.12, "C5": -0.14, "C7": -0.52, "C9": -0.94, "O10": -1.05}, "work_function_eV": {"clean": 4.27, "with_it": 4.21}, "d_band_centre_of_the_bonded_atoms_when_clean_eV": -0.17, "largest_move_of_a_slab_atom_Å": 0.32, "wavenumbers_cm-1": "1421i 186 232 278 292 318 344 357 374 412 436 481 518 550 555 574 715 779 792 850 894 986 1128 1155 1186 1250 1316 1369 3023 3040", "structure_Å": "C1 0.00 0.00 0.50; C2 -0.24 -1.40 0.80; C3 -1.00 -1.92 1.92; H4 -1.37 -1.21 2.67; C5 -1.34 -3.28 2.05; H6 -2.01 -3.56 2.87; C7 -1.05 -4.32 1.01; H8 -0.84 -5.64 1.37; C9 -2.40 -4.78 0.43; O10 -1.15 -6.95 1.19; Mo(s) -0.68 -0.66 -1.50; Mo(s) 1.15 1.38 -0.66; Mo(s) -1.46 1.65 0.07; Mo(s) 1.86 -1.13 0.04; Mo(s) 0.24 -3.13 -0.67; Mo(s) -2.34 -2.65 0.09; Mo(s) 0.93 -5.45 0.08; Mo(s) -1.51 -5.00 -1.61; Mo(s) -4.19 -4.51 -0.69; Mo(s) -2.97 -6.80 0.16; Mo(s) -0.60 -7.51 -0.67"}}, "run_times": ["a search for a fragment's poses with the learned potential PET-MAD (93 atoms): 492 s on 16 vCPUs (AMD EPYC).", "a search for a step's saddles with the learned potential PET-MAD (94 atoms): 1,064 s on 16 vCPUs (Intel Xeon).", "rev-vdW-DF2 search for a saddle and its ends in our DFT code, with the learned potential PET-MAD choosing the steps (94 atoms): 664 s on 16 vCPUs (AMD EPYC).", "rev-vdW-DF2 relaxation of a slab in our DFT code (84 atoms): 71 s on 16 vCPUs (Intel Xeon).", "rev-vdW-DF2 single point on a slab in our DFT code, with a search for lower electronic states, 3 runs (84 to 94 atoms): 73 to 1,571 s each on 16 vCPUs (AMD EPYC, Intel Xeon).", "r²SCAN+rVV10 single point on a slab in our DFT code, with a search for lower electronic states, 2 runs (84 to 94 atoms): 220 to 258 s each on 16 vCPUs (AMD EPYC).", "optB88-vdW single point on a slab in our DFT code, with a search for lower electronic states, 2 runs (84 to 94 atoms): 70 to 188 s each on 16 vCPUs (AMD EPYC, Intel Xeon).", "RPBE single point on a slab in our DFT code, with a search for lower electronic states, 2 runs (84 to 94 atoms): 80 to 255 s each on 16 vCPUs (AMD EPYC, Intel Xeon).", "searches for saddles and their ends with a learned potential, and not DFT (94 atoms): 26 s on one shared H100.", "rev-vdW-DF2 force constants of an adsorbate by finite differences in our DFT code, 2 runs (94 atoms): 672 to 704 s each on 16 vCPUs (AMD EPYC)."]}